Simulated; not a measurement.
{"formula": "In(IO3)3", "space_group": "R-3", "property": "Bader charges", "method": {"name": "r²SCAN+rVV10, with Bader's analysis of the density", "program": "our DFT code", "known_error": "In our tests on over 100 crystals, our DFT code's and VASP's mean charges of an element differed by 0.01 e in the median, and by about 0.3 e at most, in perchlorates, where our DFT code's match a calculation with all the electrons."}, "notes": ["A Bader charge is not an oxidation state: in a salt it's usually smaller, and in an alloy it also counts how the atoms share the space.", "Our own script averages the atoms' charges, and gives any maximum of the density on a bond between two like atoms of a non-metal or metalloid to those atoms.", "The values leave out spin–orbit coupling.", "The remaining notes are on the crystal's structure and ground state.", "The gap in r²SCAN+rVV10 is typically 20 to 30% too narrow, by our tests."], "structure": {"cell": {"a": 9.715, "c": 14.076}, "sites": [["In", "6c", 0, 0, 0.1766], ["I", "18f", 0.0049, 0.2971, 0.5822], ["O", "18f", 0.0311, 0.1862, 0.2728], ["O", "18f", 0.0301, 0.7547, 0.5432], ["O", "18f", 0.0454, 0.201, 0.9086]], "relaxed_in": "r²SCAN+rVV10", "starting_structure": "a measured one from the Crystallography Open Database"}, "values": {"mean_charges_e": {"In": 2.1, "I": 2.73, "O": -1.14}, "mean_basin_volumes_Å3": {"In": 11.4, "I": 16.3, "O": 14.5}}, "ground_state": {"method": "r²SCAN+rVV10", "program": "our DFT code", "energy_above_hull_meV_per_atom": 0, "magnetic_order": "none"}, "run_times": {"this_property": ["Our DFT code, r²SCAN+rVV10 single point with Bader charges (26 atoms, 108 k-points): 14 s on 16 vCPUs (AMD EPYC)."]}}